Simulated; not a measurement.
{"formula": "Cs2TlBiF6", "space_group": "Fm-3m", "property": "Seebeck coefficient against doping and temperature", "of": {"carriers": "electrons"}, "method": {"name": "Boltzmann equation at a constant relaxation time, on HSE06's bands with spin–orbit coupling, as our own script fitted them to its levels and r²SCAN's", "program": "The DFT code and BoltzTraP2 26.3.1", "known_error": "In our only tests with gaps over 1 eV in r²SCAN, on three oxides and TiCoSb, whose gaps reach 2.2 eV, it fell short of all 14 measured coefficients, typically by a third."}, "notes": ["BoltzTraP2 interpolated the bands from 36 k-points that symmetry leaves distinct, and misses further points near the edges by about 1 meV.", "Each mass is that of one parabolic band with as many electrons and the same conductivity or Seebeck coefficient.", "While one sign of carrier conducts, the coefficient depends on how the relaxation time changes with energy, and not on its length. The second set of values has scattering in proportion to the density of states, which in doped crystals missed measurements by more, nearly always falling short, and sometimes had the wrong sign.", "The highest power factor is sought among the dopings of 10¹⁷ to 10²¹ per cm³ that give the coefficient the carriers' own sign, and leave the Fermi level within 0.5 eV of the gap.", "Doping only moves the Fermi level in the static crystal's bands, which is crude at 10²¹ per cm³. Phonon drag and polarons are left out, and whether the crystal can be so doped or so heated isn't calculated.", "The remaining notes are on the crystal's structure and ground state.", "A real form can lie above another if it is made at high pressure or temperature. DFT can also misrank two forms, as r²SCAN puts rutile above anatase, and hcp Co above bcc.", "Without spin–orbit coupling, the gap in r²SCAN of a compound of Pb, Bi or Po can be far wider than the real one, as it is in PbTe and Bi₂Te₃.", "With spin–orbit coupling a gap in r²SCAN is usually too narrow, so it needn't be nearer the real one than the gap without."], "caution": "Some of these results are doubtful; see the notes after them.", "structure": {"cell": {"a": 9.79}, "sites": [["Cs", "8c", 0.25, 0.25, 0.25], ["Tl", "4a", 0, 0, 0], ["Bi", "4b", 0.5, 0.5, 0.5], ["F", "24e", 0.2698, 0, 0]], "relaxed_in": "r²SCAN", "starting_structure": "a measured one from the Crystallography Open Database"}, "values": {"net_doping_per_cm3": [1e+18, 1e+19, 1e+20, 1e+21], "seebeck_coefficient_microvolt_per_K": {"300 K": [-389, -200, -64, null], "600 K": [-482, -287, -118, null], "900 K": [-538, -342, -162, null]}, "seebeck_coefficient_with_scattering_by_density_of_states_microvolt_per_K": {"300 K": [-336, -154, -35, null], "600 K": [-426, -233, -73, null], "900 K": [-478, -283, -106, null]}, "conductivity_over_relaxation_time_1e18_per_ohm_m_s": {"300 K": [0.061, 0.6, 5.4, null], "600 K": [0.056, 0.56, 5.1, null], "900 K": [0.052, 0.52, 4.9, null]}, "fermi_level_above_the_conduction_band_bottom_eV": {"300 K": [-0.05, 0.02, 0.16, null], "600 K": [-0.16, -0.04, 0.14, null], "900 K": [-0.29, -0.11, 0.12, null]}, "conductivity_mass_in_electron_masses": {"300 K": [0.46, 0.47, 0.53, null], "600 K": [0.5, 0.5, 0.55, null], "900 K": [0.54, 0.54, 0.58, null]}, "seebeck_mass_in_electron_masses": {"300 K": [0.44, 0.45, 0.47, null], "600 K": [0.46, 0.46, 0.48, null], "900 K": [0.47, 0.47, 0.49, null]}, "highest_power_factor_over_relaxation_time_1e10_W_per_m_K2_s": {"300 K": 2.7, "600 K": 7.3, "900 K": 13}, "doping_at_that_power_factor_per_cm3": {"300 K": 3e+19, "600 K": 8e+19, "900 K": 1e+20}, "seebeck_coefficient_at_that_power_factor_microvolt_per_K": {"300 K": -135, "600 K": -135, "900 K": -137}, "gap_of_these_bands_eV": 2.76}, "ground_state": {"method": "r²SCAN", "program": "dft", "energy_above_hull_meV_per_atom": 26, "magnetic_order": "none"}, "notes_on_the_results": {"notes": ["The bands are r²SCAN's, corrected by a fit to HSE06's own levels at 29 k-points. Near the edges the fit misses a point that is left out of it by about 1 meV, on average.", "The bands have a gap of 2.76 eV, against a gap of 2.18 eV in r²SCAN with spin–orbit coupling.", "Within 0.3 eV of their bottom, the conduction bands have minima at Γ (one valley).", "A null Seebeck coefficient at one doping is where the Fermi level would lie over 0.5 eV beyond the gap, which wasn't calculated.", "The remaining notes are on the crystal's structure and ground state.", "Another structure of this formula, one from Alexandria in space group P2_1/c, lies 14 meV per atom below the crystal."]}, "run_times": {"this_property": ["r²SCAN+SOC single point with band energies, 3 runs (10 atoms, 4×4×4 k-mesh): from 8 s (bands at 16 k-points) to 26 s (bands at 34 k-points) on 16 vCPUs, summing to 42 s.", "r²SCAN+SOC single point with band energies (10 atoms, 4×4×4 k-mesh, bands at 3 k-points): 24 s on 4 vCPUs (Intel Xeon).", "Gaussian-process model of a hybrid's correction to the bands, 2 runs: 1 to 2 s each on 4 vCPUs (AMD EPYC).", "HSE06+SOC single point with band energies (10 atoms, 16 k-points, bands at 26 k-points, light settings): 81 s on 16 vCPUs (Intel Xeon).", "BoltzTraP2, band interpolation and Boltzmann transport (10 atoms, 2 bands, 36 irreducible k-points): 4 s on 4 vCPUs (AMD EPYC).", "BoltzTraP2, band interpolation and search for valleys (10 atoms, 2 bands, 36 irreducible k-points): 3 s on 4 vCPUs (AMD EPYC).", "Together these used 35 vCPU-minutes."]}}